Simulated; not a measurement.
{"formula": "Ba3(AsO4)2", "space_group": "R-3m", "property": "electric field gradients and quadrupole couplings", "method": {"name": "r²SCAN", "program": "dft", "known_error": "In our tests on 74 crystals, 83 quadrupole couplings of various elements lay typically 10% from the measured ones, and within 25% four times in five, though small ones can be far off."}, "notes": ["The gradients are for atoms at rest. Vzz is the tensor's principal value of largest size. A coupling is the size of eQVzz/h, for the isotope's tabulated quadrupole moment Q (Stone, IAEA, INDC(NDS)-0833, 2021). A site's number counts its element's sites in the structure's order.", "The remaining notes are on the crystal's structure and ground state.", "The gap in r²SCAN is typically 20 to 30% too narrow, by our tests."], "structure": {"cell": {"a": 5.783, "c": 21.293}, "sites": [["Ba", "3a", 0, 0, 0], ["Ba", "6c", 0, 0, 0.2061], ["As", "6c", 0, 0, 0.4071], ["O", "6c", 0, 0, 0.3279], ["O", "18h", 0.1595, 0.8405, 0.5659]], "relaxed_in": "r²SCAN", "starting_structure": "a measured one from the Crystallography Open Database"}, "values": {"sites": {"Ba1": {"Vzz_1e21_V_per_m2": -18.2, "asymmetry": 0.0, "isotope": "137Ba", "quadrupole_coupling_size_MHz": 104, "highest_NQR_line_MHz": 52.0}, "Ba2": {"Vzz_1e21_V_per_m2": -6.72, "asymmetry": 0.0, "isotope": "137Ba", "quadrupole_coupling_size_MHz": 38.3, "highest_NQR_line_MHz": 19.2}, "As": {"Vzz_1e21_V_per_m2": -1.61, "asymmetry": 0.0, "Vzz_axis": "along c (towards a neighbouring O)", "isotope": "75As", "quadrupole_coupling_size_MHz": 12.1, "highest_NQR_line_MHz": 6.07}, "O1": {"Vzz_1e21_V_per_m2": 12.2, "asymmetry": 0.0, "isotope": "17O", "quadrupole_coupling_size_MHz": 7.53, "highest_NQR_line_MHz": 2.26}, "O2": {"Vzz_1e21_V_per_m2": 11.8, "asymmetry": 0.19, "isotope": "17O", "quadrupole_coupling_size_MHz": 7.33, "highest_NQR_line_MHz": 2.18}}}, "ground_state": {"method": "r²SCAN", "program": "dft", "energy_above_hull_meV_per_atom": 0, "magnetic_order": "none"}, "notes_on_the_results": {"notes": ["By Löwdin's projections, As's p orbital along the axis of Vzz holds 0.67 electrons, and the two across it 0.68 each on average. These counts move charge from anions to cations, so they compare only between sites with like neighbours, and to about 0.03 electron. So small an imbalance says little about the gradient."]}, "run_times": {"this_property": ["r²SCAN single point with electric field gradients (13 atoms, 196 k-points): 6 s on 4 vCPUs (AMD EPYC).", "r²SCAN single point (13 atoms, 196 k-points): 7 s on 4 vCPUs (AMD EPYC).", "Together these used 52 vCPU-seconds."]}}